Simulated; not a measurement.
{"capacitor": "A film of polar (Pca2₁) Hf₀.₅Zr₀.₅O₂ (001), 8 cation planes thick, at the polar bulk's lattice, between W(110) electrodes, with 1/2 O removed and 1/2 N added for each outermost cation at the top face", "model": "It's a periodic stack at 0 K, which starts as one domain with abrupt, coherent interfaces, though the search may move their outermost anions. One slab of the electrode joins the film's top to the next image's bottom, which shorts the capacitor. The cell's area is 79.2 Å², each plane has 6 of the film's cations, and the electrodes are strained onto it. The alloy is one ordered arrangement, with the same composition in every layer, so its gap can differ from a random alloy's. Unless a change is named, the film starts stoichiometric, with each face ending in half of a plane of O, one for each outermost cation. Polarisation is counted from the cubic fluorite's, with every O kept between its two planes of cations.", "method": "Plane-wave PAW DFT in VASP 6.6.1 at 520 eV, with 2 irreducible k-points, Gaussian smearing of 0.15 eV and no spin. For each face the learned potential PET-MAD proposed structures, from a basin-hopping search of the registry and the outermost atoms' places, at one orientation of the electrode. Where it found several low ones, they were ranked by three DFT steps each, in a film of 6 cation planes whose middle was held as in the bulk. The whole stack's atoms and its third cell vector were then relaxed in r²SCAN+rVV10, with PET-MAD proposing the steps. Every other method is a single point on that structure. A barrier is the distance from the Fermi level to the film's band edge, extrapolated to its outermost cations along the straight line of the electrostatic potential at its middle's atoms, whose slope is the field. In a polar (001) fluorite that line is fitted with a tail from each face, which falls to 31% a plane, so its field is the one that the middle would have without the faces' distortions. r²SCAN+rVV10's edges are those of a crystal that repeats the film's middle, on a Γ-centred mesh and without spin–orbit coupling. Each other method's edges are those, moved by its difference from r²SCAN+rVV10 in the bulk. r²SCAN+rVV10, PBEsol, LDA and RPBE, whose gaps are too small, are each self-consistent in the whole stack, as is TASK, whose gap is wider. The values with HSE06's edges keep r²SCAN+rVV10's potential and Fermi level in the stack. The polarisation is the Berry phase of the crystal that repeats the middle, and the displacement field adds the electrons' response to the film's field, by PBEsol's optical permittivity. A layer's offset is null where it lacks a fifth or more of the bulk's anions. A contact is a pair within 1.2 times the sum of its covalent radii, and isn't a bond where anions lie between two metals.", "known_errors": "These ideal interfaces miss our marks against measured ones, which are rough, oxidised and full of defects. Our 52 barriers with HSE06's edges are a mean of 0.6 eV (28%) off, counting three that we couldn't calculate as wholly wrong, and their changes between electrodes 0.47 eV (94%), with 71% of signs right. In GaN the Fermi level always came out too near the valence band, by up to 1.2 eV. In our own tests, HSE06 in the whole stack differed from its edges alone by a mean of 0.15 eV, and by up to 0.7 (25%). An electrode twice as thick moved two stacks' barriers by up to 0.07 eV (3%), and Quantum ESPRESSO matched VASP's PBEsol barriers to a mean of 0.01 eV (under 1%). The barriers' changes on switching also miss our mark. Eight are a mean of 0.7 eV (130%) from measured ones, which is worse than guessing no change. SrRuO₃'s screening length on BaTiO₃ is 2.1 and 3.4 times two measured ones. An electrode twice as thick moved two stacks' changes by 0.05 eV (14 and 10%). The four built-in voltages that we checked against measurements were a mean of 1.3 V (about 190%) off, and two had the wrong sign. These energies have no measured values to be checked against. Faces of nearly the same energy can have very different barriers, and the search can miss a lower one. Between HfO₂, Hf₀.₅Zr₀.₅O₂ and ZrO₂ on one electrode, beyond the usual shift between those films, 30% of the barriers differed by over 0.25 eV (14% of their mean), and the worst by 2.5 eV, which can reverse the change on switching. So such a difference may come from the face that was found, and not from the film or electrode.", "numerical_checks": {"polarised_upwards": "The relaxation took 6 DFT points, and left a largest force of 0.036 eV/Å. With the faces' tails fitted, r²SCAN+rVV10's voltage across the film, as the top's barrier less the bottom's, is -0.22 V, where a plain line gives -0.29. A single point with spin ended with no moment over 0.05 µB. A finer k-mesh moves PBEsol's barriers by up to 0.015 eV (0.4% of its gap), and the voltage across the film from -0.192 to -0.190 V (by 1%).", "polarised_downwards": "The relaxation took 6 DFT points, and left a largest force of 0.025 eV/Å. With the faces' tails fitted, r²SCAN+rVV10's voltage across the film, as the top's barrier less the bottom's, is -0.46 V, where a plain line gives -0.24. A single point with spin ended with no moment over 0.05 µB. A finer k-mesh moves PBEsol's barriers by up to 0.016 eV (0.4% of its gap), and the voltage across the film from -0.411 to -0.415 V (by 1%)."}, "the_film's_bulk": {"lattice": "stress-free", "atoms_in_its_cell": 12, "that_cell's_r²SCAN+rVV10_edges_A": [5.245, 5.035, 5.057], "angles_deg": [90.0, 90.0, 90.0], "gaps_eV": {"r²SCAN+rVV10": 4.59, "PBEsol": 4.03, "LDA": 3.97, "RPBE": 4.14, "TASK": 5.33, "HSE06": 5.75}, "the_polar_phase's_r²SCAN+rVV10_polarisation_across_the_film_uC_per_cm2": 54.7, "its_PBEsol_optical_permittivity": 5.22}, "the_electrodes": {"crystal": "bcc W", "face": "W(110)", "r²SCAN+rVV10_bulk_a_b_c_A": [3.153, 3.153, 3.153], "principal_strains_to_fit_the_film_percent": [2.1, 0.3], "atomic_planes": 5, "atoms_in_its_first_plane": {"W": 11}}, "on_switching": {"about": "Each polarity has its own lowest interfaces, so these include any change in their bonding or registry, which a real electrode may not follow. The effective screening length is ε₀ times the barrier's change over the displacement field's, and is negative where that bonding outweighs the imperfect screening.", "the_bottom_electrode": {"electron_barrier_with_the_polarisation_pointing_away_less_towards_it_eV": {"r²SCAN+rVV10": -0.56, "PBEsol": -0.52, "LDA": -0.48, "RPBE": -0.52, "TASK": -0.62, "the_methods_agree_in_sign": "yes", "PBEsol_on_a_finer_k-mesh": -0.52}, "r²SCAN+rVV10_effective_screening_length_A": -0.045}, "the_top_electrode": {"electron_barrier_with_the_polarisation_pointing_away_less_towards_it_eV": {"r²SCAN+rVV10": 0.32, "PBEsol": 0.3, "LDA": 0.28, "RPBE": 0.29, "TASK": 0.35, "the_methods_agree_in_sign": "yes", "PBEsol_on_a_finer_k-mesh": 0.29}, "r²SCAN+rVV10_effective_screening_length_A": 0.026}, "built-in_voltage_as_the_top's_electron_barrier_less_the_bottom's_interpolated_to_no_displacement_field_V": {"r²SCAN+rVV10": -0.33, "PBEsol": -0.29, "LDA": -0.29, "RPBE": -0.3, "TASK": -0.35, "the_methods_agree_in_sign": "yes"}, "mean_of_the_two_electron_barriers_upwards_less_downwards_eV": {"r²SCAN+rVV10": -0.44, "PBEsol": -0.41, "LDA": -0.38, "RPBE": -0.41, "TASK": -0.48, "the_methods_agree_in_sign": "yes"}, "energy_polarised_upwards_less_downwards_J_per_m2": {"r²SCAN+rVV10": 0.08, "PBEsol": 0.05, "LDA": 0.04, "RPBE": 0.09, "the_methods_agree_in_sign": "yes", "PBEsol_on_a_finer_k-mesh": 0.04}, "r²SCAN+rVV10_voltage_on_the_top_electrode_that_would_make_both_equally_stable_to_first_order_V": -0.07}, "what_the_change_does": {"about": "These are against the same capacitor with no change. The changed face was searched afresh, so they include any change in its reconstruction or registry, which can outweigh a small change's own effect. The O goes to O₂ and the N comes from N₂ at 0 K, with no zero-point energy or correction of the molecule's binding.", "without_the_change": "It stays polar, with 107% of the bulk's polarisation across its middle.", "polarised_upwards": {"outcome": "It stays polar, with 95% of the bulk's polarisation across its middle.", "shift_of_the_top's_electron_barrier_eV": {"r²SCAN+rVV10": -0.77, "PBEsol": -0.69, "LDA": -0.69, "RPBE": -0.7, "TASK": -0.82, "the_methods_agree_in_sign": "yes"}, "energy_of_the_change_eV_for_each_atom_replaced": {"r²SCAN+rVV10": 2.11, "PBEsol": 1.9, "LDA": 2.01, "RPBE": 2.01, "the_methods_agree_in_sign": "yes", "PBEsol_on_a_finer_k-mesh": 1.88}}, "polarised_downwards": {"outcome": "It stays polar, with 107% of the bulk's polarisation across its middle.", "shift_of_the_top's_electron_barrier_eV": {"r²SCAN+rVV10": 0.03, "PBEsol": 0.05, "LDA": 0.03, "RPBE": 0.05, "TASK": 0.04, "the_methods_agree_in_sign": "too close to tell"}, "energy_of_the_change_eV_for_each_atom_replaced": {"r²SCAN+rVV10": 1.98, "PBEsol": 1.82, "LDA": 1.94, "RPBE": 1.86, "the_methods_agree_in_sign": "yes", "PBEsol_on_a_finer_k-mesh": 1.82}}}, "polarised_upwards": {"outcome": "It stays polar, with 95% of the bulk's polarisation across its middle.", "between_the_outermost_cation_planes_A": 17.62, "barriers_at_the_bottom_and_top_eV": {"HSE06's edges on r²SCAN+rVV10's line-up": {"for_electrons": [1.91, 1.69], "for_holes": [3.86, 4.08]}, "r²SCAN+rVV10": {"for_electrons": [1.49, 1.27], "for_holes": [3.13, 3.34]}, "PBEsol": {"for_electrons": [1.25, 1.06], "for_holes": [2.8, 2.99]}, "LDA": {"for_electrons": [1.2, 1.0], "for_holes": [2.8, 3.0]}, "RPBE": {"for_electrons": [1.31, 1.12], "for_holes": [2.85, 3.04]}, "TASK": {"for_electrons": [1.8, 1.57], "for_holes": [3.55, 3.77]}, "PBEsol_on_a_finer_k-mesh": {"for_electrons": [1.26, 1.07], "for_holes": [2.79, 2.98]}}, "upward_field_in_the_film_MV_per_cm": {"r²SCAN+rVV10": -1.2, "PBEsol": -1.1, "LDA": -1.1, "RPBE": -1.1, "TASK": -1.3}, "r²SCAN+rVV10_in_the_middle": {"upward_polarisation_of_its_structure_at_no_field_uC_per_cm2": 52.2, "upward_displacement_field_uC_per_cm2": 51.7, "strain_across_the_film_percent": 0.0}, "r²SCAN+rVV10_cation_planes_from_the_bottom": {"height_A": [0.0, 2.5, 5.04, 7.57, 10.1, 12.63, 15.16, 17.62], "cations'_offset_above_their_layer's_anions_A": [null, 0.26, 0.28, 0.28, 0.28, 0.28, 0.28, null], "that_offset_in_the_bulk_A": [0.29, 0.29, 0.29, 0.29, 0.29, 0.29, 0.29, 0.29], "states_at_the_Fermi_level_per_eV_and_cation": [0.11, 0.0067, 0.00037, 3.5e-05, 6.5e-05, 0.00084, 0.0094, 0.15], "cations'_mean_Bader_charge_e": [2.43, 2.67, 2.67, 2.67, 2.67, 2.67, 2.66, 2.26]}, "r²SCAN+rVV10_interfaces": {"bottom": {"outermost_cations_to_the_electrode's_first_plane_A": 2.78, "that_plane's_buckling_A": 0.24, "outermost_non-metals'_heights_beyond_those_cations_A": {"O": [1.11, 1.18, 1.2, 1.36, 1.36, 1.47]}, "contacts_from_the_film_to_the_electrode": [{"pair": "O–W", "per_nm2": 18.9, "shortest_and_mean_A": [2.07, 2.18]}, {"pair": "Zr–W", "per_nm2": 13.9, "shortest_and_mean_A": [2.93, 3.4]}, {"pair": "Hf–W", "per_nm2": 15.1, "shortest_and_mean_A": [2.93, 3.51]}], "Bader_charge_of_the_electrode's_nearer_half_e_per_nm2": 3.11, "outermost_non-metals'_mean_Bader_charges_e": {"O": -1.26}, "search": "PET-MAD relaxed 192 structures, and DFT tried 4. In J/m² over the chosen one they had 0.00, 0.04, 0.20, 0.16 in r²SCAN+rVV10, roughly, and 0.00, 0.04, 0.13, 0.14 on PET-MAD."}, "top": {"outermost_cations_to_the_electrode's_first_plane_A": 2.57, "that_plane's_buckling_A": 0.32, "outermost_non-metals'_heights_beyond_those_cations_A": {"N": [1.12, 1.27, 1.33], "O": [0.32, 0.4, 0.45]}, "contacts_from_the_film_to_the_electrode": [{"pair": "N–W", "per_nm2": 11.4, "shortest_and_mean_A": [2.01, 2.16]}, {"pair": "O–W", "per_nm2": 3.8, "shortest_and_mean_A": [2.05, 2.1]}, {"pair": "Zr–W", "per_nm2": 12.6, "shortest_and_mean_A": [2.8, 3.16]}, {"pair": "Hf–W", "per_nm2": 15.1, "shortest_and_mean_A": [2.88, 3.29]}], "the_film_is_reconstructed_here": "Its atoms under the outermost cations lie up to 0.6 Å from the bulk's sites.", "Bader_charge_of_the_electrode's_nearer_half_e_per_nm2": 1.7, "outermost_non-metals'_mean_Bader_charges_e": {"N": -1.56, "O": -1.27}, "search": "PET-MAD relaxed 192 structures, and DFT tried 4. In J/m² over the chosen one they had 0.00, 0.07, 0.04, 0.23 in r²SCAN+rVV10, roughly, and 0.00, 0.04, 0.05, 0.21 on PET-MAD."}}, "r²SCAN+rVV10_structure": {"formula": "O93Hf24Zr24N3W55", "cell_A": [[5.245, 0.0, 0.0], [0.005, 15.105, 0.0], [-1.946, 1.805, 31.782]], "only_these_atoms_are_printed": "those from 0.7 Å inside the outermost cations' planes to 3.7 Å outside", "atoms_x_y_z_A": "W 3.41 3.07 -2.91; W 0.65 4.58 -2.89; W 2.12 11.35 -2.89; W 3.88 0.51 -2.83; W 4.95 10.05 -2.83; W 2.46 8.52 -2.74; W 0.98 1.79 -2.72; W 1.53 14.26 -2.72; W 2.98 5.82 -2.71; W 0.03 7.13 -2.70; W 4.42 12.68 -2.67; O 1.36 9.98 -1.47; O 4.19 8.73 -1.36; O 3.35 14.21 -1.36; O 0.68 3.36 -1.20; O 3.29 4.25 -1.18; O 0.57 13.39 -1.11; Zr 2.40 2.62 -0.04; Hf 5.04 4.93 -0.04; Zr 2.43 12.68 -0.04; Hf 5.07 15.07 0.00; Zr 2.54 7.55 0.03; Hf 5.10 10.04 0.10; O 0.77 6.62 0.64; O 3.39 11.02 0.69; Zr 2.45 10.17 17.48; Hf 4.94 12.38 17.58; Hf 0.07 7.73 17.62; Zr 2.79 0.03 17.64; Hf 0.17 2.63 17.67; Zr 2.82 4.77 17.73; O 2.10 1.97 17.94; O 4.70 0.77 18.02; O 3.77 6.49 18.07; N 4.15 10.56 18.74; N 1.57 8.88 18.89; N 3.66 13.47 18.95; W 2.03 2.22 20.04; W 0.57 10.59 20.06; W 3.89 6.39 20.12; W 2.98 11.87 20.12; W 4.87 0.96 20.15; W 3.33 9.12 20.19; W 4.34 3.63 20.20; W 1.41 4.96 20.23; W 0.11 13.35 20.30; W 0.99 7.61 20.35; W 2.51 14.55 20.36"}}, "polarised_downwards": {"outcome": "It stays polar, with 107% of the bulk's polarisation across its middle.", "between_the_outermost_cation_planes_A": 17.61, "barriers_at_the_bottom_and_top_eV": {"HSE06's edges on r²SCAN+rVV10's line-up": {"for_electrons": [2.47, 2.02], "for_holes": [3.31, 3.77]}, "r²SCAN+rVV10": {"for_electrons": [2.05, 1.6], "for_holes": [2.57, 3.03]}, "PBEsol": {"for_electrons": [1.76, 1.35], "for_holes": [2.29, 2.7]}, "LDA": {"for_electrons": [1.68, 1.28], "for_holes": [2.33, 2.72]}, "RPBE": {"for_electrons": [1.84, 1.41], "for_holes": [2.33, 2.76]}, "TASK": {"for_electrons": [2.42, 1.92], "for_holes": [2.94, 3.44]}, "PBEsol_on_a_finer_k-mesh": {"for_electrons": [1.78, 1.37], "for_holes": [2.28, 2.69]}}, "upward_field_in_the_film_MV_per_cm": {"r²SCAN+rVV10": -2.6, "PBEsol": -2.3, "LDA": -2.3, "RPBE": -2.4, "TASK": -2.8}, "r²SCAN+rVV10_in_the_middle": {"upward_polarisation_of_its_structure_at_no_field_uC_per_cm2": -58.5, "upward_displacement_field_uC_per_cm2": -59.7, "strain_across_the_film_percent": -0.3}, "r²SCAN+rVV10_cation_planes_from_the_bottom": {"height_A": [0.0, 2.49, 5.0, 7.52, 10.05, 12.57, 15.1, 17.61], "cations'_offset_above_their_layer's_anions_A": [null, -0.32, -0.31, -0.31, -0.31, -0.3, -0.29, null], "that_offset_in_the_bulk_A": [-0.29, -0.29, -0.29, -0.29, -0.29, -0.29, -0.29, -0.29], "states_at_the_Fermi_level_per_eV_and_cation": [0.22, 0.0085, 0.00058, 4.9e-05, 2.2e-05, 0.00025, 0.0045, 0.095], "cations'_mean_Bader_charge_e": [2.29, 2.66, 2.67, 2.67, 2.67, 2.67, 2.67, 2.44]}, "r²SCAN+rVV10_interfaces": {"bottom": {"outermost_cations_to_the_electrode's_first_plane_A": 2.55, "that_plane's_buckling_A": 0.33, "outermost_non-metals'_heights_beyond_those_cations_A": {"O": [0.31, 0.35, 0.43, 0.45, 0.51, 0.89]}, "contacts_from_the_film_to_the_electrode": [{"pair": "O–W", "per_nm2": 8.8, "shortest_and_mean_A": [2.02, 2.09]}, {"pair": "Zr–W", "per_nm2": 15.1, "shortest_and_mean_A": [2.82, 3.26]}, {"pair": "Hf–W", "per_nm2": 15.1, "shortest_and_mean_A": [2.84, 3.3]}], "Bader_charge_of_the_electrode's_nearer_half_e_per_nm2": -0.08, "outermost_non-metals'_mean_Bader_charges_e": {"O": -1.26}, "search": "PET-MAD relaxed 192 structures, and DFT tried 4. In J/m² over the chosen one they had 0.00, 0.08, 0.11, 0.12 in r²SCAN+rVV10, roughly, and 0.00, 0.07, 0.09, 0.11 on PET-MAD."}, "top": {"outermost_cations_to_the_electrode's_first_plane_A": 2.83, "that_plane's_buckling_A": 0.26, "outermost_non-metals'_heights_beyond_those_cations_A": {"N": [1.45, 1.48, 1.49], "O": [1.14, 1.54, 1.57]}, "contacts_from_the_film_to_the_electrode": [{"pair": "N–W", "per_nm2": 11.4, "shortest_and_mean_A": [2.06, 2.15]}, {"pair": "O–W", "per_nm2": 10.1, "shortest_and_mean_A": [2.07, 2.14]}, {"pair": "Hf–W", "per_nm2": 15.1, "shortest_and_mean_A": [2.9, 3.57]}, {"pair": "Zr–W", "per_nm2": 12.6, "shortest_and_mean_A": [3.1, 3.36]}], "Bader_charge_of_the_electrode's_nearer_half_e_per_nm2": 4.2, "outermost_non-metals'_mean_Bader_charges_e": {"N": -1.51, "O": -1.24}, "search": "PET-MAD relaxed 192 structures, and DFT tried 4. In J/m² over the chosen one they had 0.03, 0.00, 0.07, 0.20 in r²SCAN+rVV10, roughly, and -0.03, 0.00, 0.03, 0.10 on PET-MAD."}}, "r²SCAN+rVV10_structure": {"formula": "O93Hf24Zr24N3W55", "cell_A": [[5.245, 0.0, 0.0], [0.005, 15.105, 0.0], [-0.022, 6.009, 31.811]], "only_these_atoms_are_printed": "those from 0.7 Å inside the outermost cations' planes to 3.7 Å outside", "atoms_x_y_z_A": "W 4.99 6.94 -2.74; W 2.66 5.60 -2.73; W 1.58 11.10 -2.60; W 0.78 1.48 -2.59; W 3.70 0.11 -2.58; W 1.17 13.84 -2.57; W 3.91 12.45 -2.56; W 2.05 8.28 -2.47; W 4.52 9.74 -2.43; W 3.11 2.82 -2.41; W 0.35 4.31 -2.41; O 3.77 13.86 -0.89; O 1.14 13.92 -0.51; O 1.90 8.30 -0.45; O 4.48 9.43 -0.43; O 0.50 4.29 -0.35; O 3.11 3.03 -0.31; Zr 2.41 0.28 -0.08; Zr 2.55 10.17 0.00; Hf 5.13 12.48 0.01; Hf 5.07 2.41 0.01; Zr 2.49 4.96 0.02; Hf 5.23 7.60 0.04; O 4.45 3.54 16.93; O 1.83 9.18 16.98; Hf 0.09 0.04 17.51; Hf 0.09 10.17 17.54; Zr 2.76 2.61 17.62; Zr 2.97 12.66 17.63; Hf 0.14 5.21 17.66; Zr 2.74 7.48 17.70; O 4.52 6.80 18.75; N 4.24 11.43 19.06; N 1.76 6.02 19.09; N 3.94 14.32 19.10; O 1.49 12.88 19.15; O 1.16 0.62 19.18; W 0.60 7.51 20.28; W 4.95 12.90 20.38; W 3.47 6.03 20.38; W 2.26 14.34 20.43; W 0.06 10.15 20.44; W 4.07 3.34 20.45; W 2.49 11.49 20.46; W 4.60 0.65 20.47; W 1.16 4.64 20.50; W 1.74 2.07 20.54; W 2.90 8.89 20.54"}}, "run_times": ["r²SCAN+rVV10 relaxation of the film's bulk crystal in VASP (12 atoms): 974 s on 32 vCPUs (AMD EPYC).", "r²SCAN+rVV10, PBEsol, LDA, RPBE, TASK band edges of the film's bulk crystal in VASP (12 atoms): 110 s on 32 vCPUs (AMD EPYC).", "HSE06 band edges of the film's bulk crystal in VASP (12 atoms): 2,856 s on 32 vCPUs (AMD EPYC).", "r²SCAN+rVV10 Berry phases and PBEsol optical permittivity of the film's bulk crystal in VASP (12 atoms): 1,084 s on 32 vCPUs (AMD EPYC).", "r²SCAN+rVV10 relaxation of an electrode's bulk crystal in VASP (2 atoms): 181 s on 16 vCPUs (AMD EPYC).", "r²SCAN+rVV10 relaxation and single points of a molecule in VASP, 2 runs (2 atoms): 178 to 313 s each on 16 vCPUs (AMD EPYC).", "search for an interface's structure with the learned potential PET-MAD, 4 runs (127 atoms): 578 to 771 s each on 32 vCPUs (Intel Xeon).", "first relaxation of a capacitor with the learned potential PET-MAD, 18 runs (163 to 199 atoms): 20 to 67 s each on 8 vCPUs (AMD EPYC).", "r²SCAN+rVV10 relaxation of a capacitor in VASP, with steps from PET-MAD, 18 runs (163 to 199 atoms): 1,349 to 5,158 s each on 32 vCPUs (AMD EPYC, Intel Xeon).", "r²SCAN+rVV10 single point of a capacitor in VASP, with Bader charges by critic2, 3 runs (199 atoms): 1,252 to 2,313 s each on 32 vCPUs (AMD EPYC, Intel Xeon).", "PBEsol, LDA, RPBE single points of a capacitor in VASP, 3 runs (199 atoms): 1,449 to 2,056 s each on 32 vCPUs (AMD EPYC, Intel Xeon).", "PBEsol single point of a capacitor in VASP, 3 runs (199 atoms): 1,533 to 2,415 s each on 32 vCPUs (AMD EPYC).", "r²SCAN+rVV10 single point of a capacitor with spin in VASP, 3 runs (199 atoms): 2,469 to 3,504 s each on 32 vCPUs (AMD EPYC).", "TASK single point of a capacitor in VASP, 3 runs (199 atoms): 1,171 to 2,053 s each on 32 vCPUs (AMD EPYC, Intel Xeon).", "r²SCAN+rVV10 band edges and Berry phase of a crystal that repeats the film's middle in VASP, 3 runs (12 atoms): 73 to 88 s each on 32 vCPUs (AMD EPYC, Intel Xeon).", "tighter r²SCAN+rVV10 single point of a capacitor with spin in VASP (199 atoms): 4,264 s on 32 vCPUs (AMD EPYC)."]}